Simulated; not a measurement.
{"formula": "MgPd6Bi", "space_group": "P4/mmm", "property": "relaxed structure and formation energy", "method": {"name": "r²SCAN", "program": "dft", "known_error": "On alloys and other crystals with few anions or none in our tests, it missed measured formation enthalpies by 0.05 eV per atom and volumes by 1.5% on average. Its competing phases and elements may have used any of our builds. Put on one zero, their energies agreed within 0.13 meV per atom in nine of ten, but about one magnetic run in fifty ended in another state."}, "notes": ["A learned potential took the relaxation's first steps, and DFT finished it. No distortion of lower symmetry was looked for, except any that an order of spins or orbitals brings, so the crystal may be unstable against one.", "The values with spin–orbit coupling rest on a further run, with no atom moved. All the others leave it out. In our tests on four compounds of Pb, formation energies lay 0.12 eV per atom below measured enthalpies on average without the coupling, and 0.03 below with it.", "The hull is built from a list of measured and predicted phases of these elements, in the same method. Most of those were relaxed by a learned potential and then loosely by DFT, which in a few left the potential's cell as it was.", "In our tests the cohesive energies of 22 transition metals missed by 0.4 eV per atom on average, and a compound carries its elements' errors in proportion.", "Without spin–orbit coupling, which lowers free atoms of Tl, Pb, Bi and Po, the cohesive energy is too high.", "The states at the Fermi level are averaged over about 0.1 eV.", "A label such as Pd1 counts that element's sites, in the structure's order.", "The formation energy is relative to hcp Mg, fcc Pd (ferromagnetic in r²SCAN, unlike the real metal; the moments lower that metal by about 10 meV per Pd atom) and rhombohedral Bi.", "Our list of phases has no other structure of this formula, so none was compared."], "values": {"formation_energy_eV_per_atom": -0.375, "energy_above_hull_meV_per_atom": 0, "cohesive_energy_eV_per_atom": 3.95, "band_gap_eV": 0.0, "states_at_fermi_level_per_eV_per_atom": 0.52, "unenhanced_sommerfeld_coefficient_mJ_per_K2_per_mol_of_atoms": 1.23, "density_g_per_cm3": 11.18, "volume_Å3_per_atom": 16.18, "magnetic_order": "none", "formation_energy_with_spin_orbit_eV_per_atom": -0.341, "band_gap_with_spin_orbit_eV": 0.0, "states_at_fermi_level_with_spin_orbit_per_eV_per_atom": 0.59, "dimensions_of_bonding": 3, "is_polar": false, "nearest_neighbours_Å": {"Pd–Pd": 2.76, "Mg–Pd": 2.81, "Pd–Bi": 2.83}, "neighbours": {"Mg": "12 Pd (8 at 2.81 and 4 at 2.83 Å) [cuboctahedron]", "Pd1": "2 Mg at 2.83 Å, 2 Bi at 2.83 Å and 8 Pd at 2.85 Å [cuboctahedron]", "Pd2": "8 Pd (2 at 2.76, 4 at 2.85 and 2 at 2.90 Å), 2 Mg at 2.81 Å and 2 Bi at 2.88 Å [cuboctahedron]", "Bi": "12 Pd (4 at 2.83 and 8 at 2.88 Å) [cuboctahedron]"}, "shortest_distances_of_other_pairs_Å": {"Mg–Bi": 4.0}, "lowest_mixture_of_other_formulas": [{"formula": "MgPd9Bi2", "space_group": "P4/mmm", "share_of_atoms": 0.75, "formation_energy_eV_per_atom": -0.335, "structure_is_from": "Alexandria"}, {"formula": "MgPd3", "space_group": "I4/mmm", "share_of_atoms": 0.25, "formation_energy_eV_per_atom": -0.471, "structure_is_from": "the Materials Project"}], "energy_above_that_mixture_meV_per_atom": -5}, "structure": {"cell": {"a": 5.653, "c": 4.05}, "sites": [["Mg", "1a", 0, 0, 0], ["Pd", "2f", 0, 0.5, 0], ["Pd", "4k", 0.2438, 0.2438, 0.5], ["Bi", "1c", 0.5, 0.5, 0]], "relaxed_in": "r²SCAN", "before_relaxation": {"source": "a calculated one from the Alexandria database", "space_group": "P4/mmm", "cell": {"a": 5.713, "c": 4.071}, "sites": [["Mg", "1a", 0, 0, 0], ["Pd", "2f", 0, 0.5, 0], ["Pd", "4k", 0.2437, 0.2437, 0.5], ["Bi", "1c", 0.5, 0.5, 0]]}}, "notes_on_the_results": {"notes": ["The relaxed crystal is itself among the listed phases, one from Alexandria.", "No lower state came from starting with parallel spins."]}, "run_times": {"relaxation_and_ground_state": ["The learned potential PET-MAD, first guess at the structure, which DFT may not use (8 atoms): 19 s on 4 vCPUs (Intel Xeon).", "r²SCAN single point, 4 runs (8 atoms): from 8 s (72 k-points, spin-polarised) to 15 s (686 k-points) on 4 vCPUs (AMD EPYC), summing to 46 s.", "r²SCAN relaxation (8 atoms, 300 k-points, 5 steps): 15 s on 4 vCPUs (AMD EPYC).", "r²SCAN single point (8 atoms, 250 k-points, spin-polarised, light settings): 12 s on 4 vCPUs (AMD EPYC).", "r²SCAN single point with band energies (8 atoms, 350 k-points, bands at 176 k-points): 17 s on 4 vCPUs (AMD EPYC).", "r²SCAN single point with density of states (8 atoms, 175 k-points, 1,400-point k-mesh for the density of states): 12 s on 4 vCPUs (AMD EPYC).", "r²SCAN+SOC single point with density of states (8 atoms, 175 k-points, 1,400-point k-mesh for the density of states): 22 s on 16 vCPUs (AMD EPYC).", "Together these used 14 vCPU-minutes."]}}